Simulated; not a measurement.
{"formula": "LaZnInS3", "space_group": "Pnma", "property": "spin–orbit splittings at the band edges", "method": {"name": "r²SCAN with spin–orbit coupling", "program": "dft", "known_error": "In our tests on 11 semiconductors with no atom heavier than tellurium, r²SCAN's split-off energies were typically 5% under the measured ones (in Carrier and Wei, arXiv:cond-mat/0403409), while its gaps are usually too narrow, and its spin splittings have had only one test against measurement (Sakano et al., arXiv:1205.3005)."}, "notes": ["The bands, and so the gap, were made self-consistent with spin–orbit coupling, with no atom moved.", "The crystal has an inversion, which with time reversal keeps every level twofold, so no band's spins are split.", "The remaining notes are on the crystal's structure and ground state.", "The gap in r²SCAN is typically 20 to 30% too narrow, by our tests."], "values": {"r²SCAN_gap_without_the_coupling_eV": 1.39, "r²SCAN_gap_with_the_coupling_eV": 1.39, "valence_top_at": "Γ", "conduction_bottom_at": "Γ", "valence_spin_splitting_meV": 0, "valence_spin_splitting_coefficient_α_eV_Å": 0, "conduction_spin_splitting_meV": 0, "conduction_spin_splitting_coefficient_α_eV_Å": 0}, "structure": {"cell": {"a": 11.442, "b": 4.228, "c": 12.042}, "sites": [["La", "4c", 0.0188, 0.25, 0.1733], ["Zn", "4c", 0.2494, 0.25, 0.805], ["In", "4c", 0.1583, 0.25, 0.5199], ["S", "4c", 0.1074, 0.25, 0.9407], ["S", "4c", 0.2815, 0.25, 0.2072], ["S", "4c", 0.4481, 0.25, 0.8387]], "relaxed_in": "r²SCAN", "starting_structure": "a calculated one from the Open Quantum Materials Database"}, "ground_state": {"method": "r²SCAN", "program": "dft", "energy_above_hull_meV_per_atom": 100, "magnetic_order": "none"}, "notes_on_the_results": {"notes": ["Without the coupling, neither edge is a threefold level that lies clear of the other bands, so no split-off energy is given."]}, "run_times": {"this_property": ["r²SCAN+SOC single point with band energies (24 atoms, 20 k-points, with a search for the band edges over many further k-points): 33 s on 16 vCPUs (Intel Xeon)."]}}